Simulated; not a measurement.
{"formula": "Bi2Mg4O9", "space_group": "P-3c1", "property": "point defect", "of": {"defect": "N on O's site", "site": ["O", "6f", 0.2966, 0, 0.25]}, "method": {"name": "r²SCAN supercell at one k-point, searched from several starting structures in PBEsol, corrected for its size, and set against HSE06's band edges", "program": "VASP 6.6.1, with our DFT code for the band edges and the permittivity, and pydefect 0.10.1 for the correction", "known_error": "Twenty-four acceptors' levels were 0.26 eV from measured ones on average, and mostly too deep; formation energies were 0.5 eV off for Schottky and Frenkel pairs, nearly all in halides, and a like calculation of neutral oxygen vacancies was 0.8 eV off."}, "notes": ["The remaining notes are on the crystal's structure and ground state.", "The gap in r²SCAN is typically 20 to 30% too narrow, by our tests."], "caution": "Some of these results are doubtful; see the notes after them.", "structure": {"cell": {"a": 5.287, "c": 14.23}, "sites": [["Bi", "4c", 0, 0, 0.1406], ["Mg", "4d", "1/3", "2/3", 0.0166], ["Mg", "4d", "1/3", "2/3", 0.3124], ["O", "6f", 0.2966, 0, 0.25], ["O", "12g", 0.0298, 0.3704, 0.9163]], "relaxed_in": "r²SCAN", "starting_structure": "a calculated one from the Alexandria database"}, "values": {"host_band_gap_eV": 2.85, "stable_charges": null, "transition_levels": [{"charges": "+3/+2", "above_valence_band_eV": 1.38, "below_conduction_band_eV": 1.47}, {"charges": "+2/+1", "above_valence_band_eV": null, "below_conduction_band_eV": null}, {"charges": "+1/0", "above_valence_band_eV": null, "below_conduction_band_eV": null}, {"charges": "0/-1", "above_valence_band_eV": 2.24, "below_conduction_band_eV": 0.61}], "formation_energy_with_fermi_level_at_valence_band_top_eV": {"+3": 1.41, "+2": 2.79, "+1": null, "0": 6.16, "-1": 8.39}, "formation_energy_with_fermi_level_in_mid_gap_eV": null, "growth_for_these_energies": {"chemical_potentials_from_elements_at_0_K_eV": {"N": -1.33, "O": -0.12}, "in_equilibrium_with": ["solid MgO from the Materials Project", "solid Bi₄O₇ from the Materials Project", "solid Bi₅O₇(NO₃) from the Materials Project"]}, "unpaired_electrons": {"+3": 2, "+2": 1, "+1": 0, "0": 1, "-1": 0}, "capture_of_a_carrier": {"charge_before": -1, "captures": "hole", "zero_phonon_line_eV": 2.24, "relaxation_energy_eV": 0.84, "mean_phonon_energy_meV": 55, "huang_rhys_factor": 15.3, "classical_barrier_to_nonradiative_capture_eV": 0.58, "emission_peak_if_radiative_eV": 1.4, "emission_width_at_300_K_eV": 0.57}}, "ground_state": {"method": "r²SCAN", "program": "our DFT code", "energy_above_hull_meV_per_atom": 0, "magnetic_order": "none"}, "notes_on_the_results": {"notes": ["Charges from +3 to −1 were calculated, in a supercell of 120 atoms whose images lie 10.6 Å apart. There, at one mean-value k-point, away from Γ, VASP relaxed 24 defect structures with PBEsol, and then, with r²SCAN, the best at each charge that the defect held. A relaxation stops, often at its first step in the second functional, once it is predicted to gain under 4 meV more in the first or 8 meV in the second, and that gain is counted. One that runs out of steps may have up to 50 meV left. The size correction (after Kumagai and Oba) uses a static permittivity of 9.8 to 13.7 by axis. Of two sites it is on the one that is lowest at a charge of −1, by 0.34 eV in PBEsol. Its other charges were started only there, and on another site its levels may differ.", "Aligned by the mean electrostatic potential, HSE06's valence-band top lies 0.82 eV below r²SCAN's, and its conduction-band bottom 0.22 eV above r²SCAN's, whose gap is 1.81 eV with the supercell's settings. These values leave out spin–orbit coupling, which widens the ground state's gap by 0.04 eV. Unless it is said below, a deep level stays put while those edges move, so its depth changes by that edge's shift.", "At a charge of −1, it has 2 Mg at 2.08 Å and 2 Bi at 2.15 Å, where O had 2 Mg at 2.07 Å and 2 Bi at 2.21 Å. At a charge of 0, with one unpaired electron and 79% of the atoms' spin on one N, it has 2 Mg at 2.17 Å and 2 Bi at 2.24 Å, where O had 2 Mg at 2.07 Å and 2 Bi at 2.21 Å. At a charge of +2, with one unpaired electron and 72% of the atoms' spin on one N and three O, it has 2 O at 1.29 to 1.36 Å, where O had 2 Mg at 2.07 Å and 2 Bi at 2.21 Å (of which 2 Bi are now 2.90 to 3.81 Å away and 2 Mg are now 2.41 to 2.46 Å away), and lies 1.6 Å off the site, and one O atom has moved 1.0 Å towards the defect's site. At a charge of +3, with two unpaired electrons and 69% of the atoms' spin on one N and three O, it has 2 O at 1.34 to 1.38 Å, where O had 2 Mg at 2.07 Å and 2 Bi at 2.21 Å (of which 2 Bi are now 2.76 to 3.77 Å away and 2 Mg are now 2.39 to 2.53 Å away), and lies 1.5 Å off the site, and one O atom has moved 0.9 Å towards the defect's site.", "By these energies the crystal can't form from O₂ at 1000 K and 1 bar (−1.10 eV for O), so the growth that needs the least of that gas is taken, whether or not it is the best.", "At a charge of −1 the defect can capture a hole from the valence-band top, which frees 2.24 eV. The atoms then move, by 2.3 amu^½ Å in mass-weighted distance, and give 0.84 eV to phonons, so the emission peaks at 1.40 eV. Of that relaxation, 0.23 eV is the correction for the cell's size, mostly for the ions' polarisation beyond it. The motion and its forces are only those within the cell. By the forces that set off that motion, the phonons' mean energy is 55 meV, and so the Huang–Rhys factor is 15. That makes the band 0.51 eV wide at half its height in the cold, and 0.57 eV at 300 K. The two states' parabolas cross 0.58 eV up, which is the classical barrier to capture without light. Any error in HSE06's gap passes into these energies. Stiff modes rule the phonons' mean energy, so the Huang–Rhys factor is a lower bound. The hole is taken from its band's edge, though by this method it first traps itself in this crystal, by 0.44 eV, which would lower the zero-phonon line by as much. In our tests in GaN, this method's emission peaks were 0.15 to 0.9 eV too low.", "The closed shell at a charge of +1 came out unstable beside a stable open one, from whose structure it wasn't started. So a lower form or spin of it may have been missed, and its energy and levels aren't settled. That charge may be the lowest in mid-gap, so the energy there isn't settled.", "These numbers aren't settled, and are only for information. The charges that came out stable are +3, +2, 0 and −1. With the Fermi level at the valence-band top, the formation energy came out at 4.82 eV at a charge of +1. Counted from the valence-band top, the runs put the level (+2/0) at 1.69 eV. In mid-gap the formation energy came out at 5.64 eV.", "Its structure at a charge of +1 isn't described here, and may differ by bonds that are broken or made. No charge more positive than +3 was calculated, though it may reach one, so a level may be missing, and the formation energy too high. Each charge's spin was chosen at a k-point that splits degenerate levels, and in PBEsol unless another came close there, so a higher one may be the true one. Only the nearest neighbours are listed, so longer bonds may be left out. In such a compound of Bi, HSE06's gap may be too wide as well as too narrow, and the levels' depths err with it. The edges' error also passes into the formation energies of charged states, and of those with a shallow or localised carrier."]}, "run_times": {"this_property": ["Our DFT code, HSE06 single point with band energies (30 atoms, 36 k-points, bands at 1 k-point): 78 s on 16 vCPUs (AMD EPYC).", "Our DFT code, r²SCAN single point with band energies (30 atoms, 72 k-points, bands at 4 k-points): 20 s on 4 vCPUs (AMD EPYC).", "Our DFT code, r²SCAN DFPT Γ-point phonons, permittivity and Born charges with their ground state (30 atoms, 50 k-points, further k-points of its own for the field's response): 2.0 min on 16 vCPUs (AMD EPYC).", "pydefect, finite-size charge corrections, 26 runs: 2 to 5 s each on 4 vCPUs, summing to 67 s.", "Its runs, timed or not, include those on the perfect crystal, and any on an element, but not those behind its hull of competing phases."]}}